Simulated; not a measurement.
{"formula": "KTiPSe5", "space_group": "C2/m", "property": "band gap", "method": {"name": "HSE06, without phonons or spin–orbit coupling, but for the values that name the coupling", "program": "dft", "known_error": "In our tests on 150 semiconductors to which it gave 1 to 4 eV, HSE06 missed the measured gap by 0.3 eV on average, and was up to about 1 eV too narrow in ionic ones."}, "notes": ["HSE06's band edges were sought on its k-mesh, at points where the ground state's bands lie at or near their edges, and where its own levels pointed to a narrower gap. So a place that symmetry doesn't fix is usually taken from those bands, and is only rough.", "Coordinates of k are in the reciprocal axes of the conventional cell."], "values": {"band_gap_eV": 1.64, "gap_type": "indirect", "valence_top_at": "near k = (0, 0.27, 0)", "conduction_bottom_at": "zone-boundary point k = (1, 0, 0)", "least_direct_gap_eV": 1.76, "least_direct_gap_at": "zone-boundary point k = (1, 0, 0)", "band_gap_with_spin_orbit_eV": 1.63}, "structure": {"cell": {"a": 18.388, "b": 7.361, "c": 6.582, "beta": 98.51}, "sites": [["K", "4i", 0.229, 0, 0.2269], ["Ti", "4g", 0, 0.2243, 0], ["P", "4i", 0.3631, 0, 0.7822], ["Se", "4i", 0.0622, 0, 0.8162], ["Se", "4i", 0.2447, 0, 0.7362], ["Se", "4i", 0.4143, 0, 0.1137], ["Se", "8j", 0.0861, 0.2591, 0.3412]], "relaxed_in": "r²SCAN+rVV10", "starting_structure": "a calculated one from the Materials Project"}, "ground_state": {"method": "r²SCAN+rVV10", "program": "dft", "energy_above_hull_meV_per_atom": 0, "band_gap_eV": 1.05, "magnetic_order": "none"}, "notes_on_the_results": {"notes": ["The gap with spin–orbit coupling is HSE06's, less the 0.01 eV that the coupling takes from the gap in r²SCAN on this structure."]}, "run_times": {"this_property": ["HSE06 single point with band energies (16 atoms, 48 k-points, bands at 6 k-points): 47 s on 32 vCPUs (AMD EPYC).", "r²SCAN single point (16 atoms, 24 k-points): 10 s on 4 vCPUs (AMD EPYC).", "r²SCAN single point (16 atoms, 90 k-points): 9 s on 16 vCPUs (AMD EPYC).", "r²SCAN single point with band energies, 2 runs (16 atoms, 24 k-points): 13 s (bands at 39 k-points) and 17 s (bands at 75 k-points) on 16 vCPUs (AMD EPYC).", "r²SCAN single point with band energies (16 atoms, 24 k-points, bands at 15 k-points): 28 s on 4 vCPUs (Intel Xeon).", "r²SCAN+SOC single point with band energies (16 atoms, 24 k-points, with a search for the band edges over many further k-points): 25 s on 16 vCPUs (AMD EPYC).", "Together these used 45 vCPU-minutes.", "Of these, the runs added for a study of the band edges with spin–orbit coupling (methods run: r²SCAN, r²SCAN+SOC) used 20 vCPU-minutes.", "A calculation may also rest on runs that weren't added for it."]}}